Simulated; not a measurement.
{"formula": "SbI3", "space_group": "R-3", "property": "the gap in a hybrid made for molecules, with unscreened exchange at long range", "method": {"name": "a long-range corrected hybrid, starting from the crystal as relaxed in r²SCAN+rVV10", "program": "dft", "settings": {"hybrid": "LC-wPBE"}, "run_in": "LC-ωPBE", "as_run": ["The DFT code calculated the crystal as relaxed in r²SCAN+rVV10, with no atom moved, in LC-ωPBE, which has no exact exchange at short range and 100% at long range, on PBE."], "in_general": "CAM-B3LYP (Yanai et al., 2004) and LC-ωPBE (Vydrov and Scuseria, 2006) lack a crystal's screening. Spin–orbit coupling and zero-point motion are left out. Allowing for those, in our tests CAM-B3LYP's gaps were 1 to 3 eV too wide in semiconductors and main-group oxides, and LC-ωPBE's 4 to 5, reaching 5 and 7 with partly filled d shells. CAM-B3LYP was within about 1 eV in alkali halides and alkaline-earth fluorides. The DFT code gives the levels and the moments. Our own scripts find the band edges, taking levels between the k-mesh's points from a like hybrid of shorter range.", "caveats": ["Spin–orbit coupling, which is left out, may narrow this gap. In our tests on 207 iodides, pooled over methods from PBE and r²SCAN to hybrids and G₀W₀, it took 0.2 eV off the gap in the median, and up to 0.5."]}, "notes": ["The DFT code calculated the crystal as relaxed in r²SCAN+rVV10, with no atom moved, in LC-ωPBE, which has no exact exchange at short range and 100% at long range, on PBE."], "structure": {"cell": {"a": 7.423, "c": 20.701}, "sites": [["Sb", "6c", 0, 0, 0.1683], ["I", "18f", 0.0057, 0.3366, 0.919]], "relaxed_in": "r²SCAN+rVV10", "starting_structure": "a measured one from the Crystallography Open Database"}, "values": {"band_gap_by_LC-ωPBE_in_eV": 6.62}, "notes_on_the_results": {"notes": ["Band gap (LC-ωPBE): 6.62 eV, indirect, from the zone-boundary point k = (0, 0, 1.5) to a point near k = (0.16, 0.15, 0.24). The least direct gap is 6.65 eV, at the zone-boundary point k = (0, 0, 1.5). Spin–orbit coupling, which is left out, may narrow this gap. In our tests on 207 iodides, pooled over methods from PBE and r²SCAN to hybrids and G₀W₀, it took 0.2 eV off the gap in the median, and up to 0.5. r²SCAN+rVV10's own gap is 2.25 eV, from a point near k = (0, 0.05, 1.12) to a point near k = (0.16, 0.15, 0.24), and its least direct gap is 2.27 eV. Here k is in the reciprocal axes of the conventional cell."]}, "run_times": {"this_calculation": ["LC-ωPBE single point (8 atoms, 3×3×3 k-mesh): 57 s on 16 vCPUs (Intel Xeon).", "The DFT code, double-range-separated hybrid single point with band energies (8 atoms, 3×3×3 k-mesh, bands at 8 k-points): 63 s on 16 vCPUs (AMD EPYC).", "Together these used 32 vCPU-minutes."]}}